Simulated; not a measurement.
{"formula": "Sr3C3Te", "space_group": "P-6m2", "property": "orbital make-up of the electronic states", "method": {"name": "r²SCAN, with Löwdin's projections of the states", "program": "our DFT code", "known_error": "In our tests on 61 crystals, our DFT code and VASP agreed within 0.05 eV on a centre and 1 point on a share nine times in ten, but another choice of orbitals often changes a share by 10 to 60% of itself, and typically moves a centre by 0.1 eV, or by 0.3 for an early metal's d and 0.7 for a metal's p."}, "notes": ["Our DFT code projects the states on free atoms' orbitals, made orthogonal by Löwdin's method, and our own script averages over energy, so counts and shares are approximate.", "A shell's centre is the mean energy of the middle 80% of its filled states, over all its element's atoms, and its marks are the means around their 10% and 90% points. Its count includes its share of the bonds, so a formally empty shell has one too.", "Energies are from the valence-band top, and states are counted down to −17 eV. A shell may have gaps between its marks, so its centre is a mean and needn't be a level. Weight in a distant band can pull a mark far out, and the centre too.", "The shares of the highest filled and the lowest empty state are means over any states that are degenerate with them. Those within 0.3 eV can differ, since a flatter band nearby can outweigh that state.", "The rest of the states lies in shells that aren't named, such as most elements' outer s, or in no orbital, as between the atoms. Most metals' empty p shells aren't projected on, so their neighbours' counts and shares take in part of that weight.", "The empty d shell of Sr is projected on for the shares, and not for the counts.", "The d shell of Sr is wide enough to take in part of the neighbours' states, so its weight in the filled states can be too high.", "These states are calculated without spin–orbit coupling, which would split Te 5p.", "The remaining notes are on the crystal's structure and ground state.", "The gap in r²SCAN is typically 20 to 30% too narrow, by our tests.", "With spin–orbit coupling a gap in r²SCAN is usually too narrow, so it needn't be nearer the real one than the gap without."], "structure": {"cell": {"a": 4.425, "c": 10.023}, "sites": [["Sr", "1a", 0, 0, 0], ["Sr", "2h", "1/3", "2/3", 0.2923], ["C", "1e", "2/3", "1/3", 0], ["C", "2i", "2/3", "1/3", 0.1332], ["Te", "1b", 0, 0, 0.5]], "relaxed_in": "r²SCAN", "starting_structure": "a calculated one from the Open Quantum Materials Database"}, "values": {"filled_shells": {"C 2p": {"electrons_per_atom": 3.5, "centre_eV": -3.45, "lower_mark_eV": -9.8, "upper_mark_eV": -0.5}, "Te 5s": {"electrons_per_atom": 1.8, "centre_eV": -10.23, "lower_mark_eV": -10.4, "upper_mark_eV": -10.1}, "Te 5p": {"electrons_per_atom": 5.4, "centre_eV": -1.8, "lower_mark_eV": -2.6, "upper_mark_eV": -0.9}}, "shares_within_0.3_eV_of_the_valence_band_top_percent": {"C 2p": 65, "Te 5p": 18, "Sr 4d": 15, "the rest": 2}, "shares_within_0.3_eV_of_the_conduction_band_bottom_percent": {"Sr 4d": 76, "C 2p": 13, "Te 5p": 2, "the rest": 8}, "shares_of_the_highest_filled_state_percent": {"C 2p": 59, "Te 5p": 31, "Sr 4d": 8, "the rest": 2}, "shares_of_the_lowest_empty_state_percent": {"Sr 4d": 78, "C 2p": 10, "Te 5p": 2, "the rest": 9}}, "ground_state": {"method": "r²SCAN", "program": "our DFT code", "energy_above_hull_meV_per_atom": 87, "magnetic_order": "none"}, "run_times": {"this_property": ["Our DFT code, r²SCAN single point with density of states, 2 runs (7 atoms, 147 k-points, 1,350-point k-mesh for the density of states): 12 s each on 16 vCPUs (AMD EPYC).", "Of these, the runs added for the analysis of the shells (methods run: r²SCAN) used 3.2 vCPU-minutes.", "Of these, the runs added for the analysis of the band edges (methods run: r²SCAN) used 3.2 vCPU-minutes.", "A calculation may also rest on runs that weren't added for it."]}}